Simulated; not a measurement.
{"material": "Pt₂Si on InGaP₂(110)", "family": "semiconductors under one contact", "design": {"semiconductor": "InGaP2", "face": "(110)", "contact": "Pt2Si"}, "name": "Pt₂Si on InGaP₂(110)", "semiconductor": "InGaP2", "semiconductor_face": "(110)", "contact": "Pt2Si", "contact_structure": "ThH₂ type", "contact_space_group": "I4/mmm", "spin": "none, so any magnetic order is left out", "terminating_element": null, "segregated_element": null, "method": "Periodic cells of alternating semiconductor and contact, each with two interfaces and its own orientation of the contact, which takes the strain. The learned potential PET-MAD chose each cell's endings and arrangement. Our DFT code then relaxed all but the semiconductor's middle in r²SCAN (PAW, 480 eV). A barrier joins r²SCAN's Fermi level to the bulk's HSE06 band edges through the electrostatic potential in that middle, with spin–orbit coupling in the valence edge. It and the interface energy are means of the cell's two interfaces. The interface energy is against the bulk semiconductor and the strained contact, whose strain energy is the learned potential's, at the chemical potentials given, which are in the middle of any range that is left free, and against the pure element for any added atoms. That with no reservoir has each cell at the potentials that favour it least, of those that the two crystals allow with the difference between the two mixed elements held as given. A relaxation has settled once its forces are under 0.12 eV/Å and the next step promises under 0.03 eV, or once they are under 0.35 eV/Å and two steps have gained under 0.03 eV.", "check_against_measurements": {"summary": "The calculated electron barriers were compared with 84 published values, for cleanly laid metals and a few silicides on 16 semiconductors, and their difference between two semiconductors under one contact was 0.42 eV off (root mean square), or 0.38 eV without two partly finished cases. Diamond, SiC, GaN and ZnO were then set aside, as their barriers had been 0.6 to 1.2 eV off in separate checks of changing the contact, and on the other eleven it was 0.30 eV off, against 0.58 eV for predicting none, with barriers that were 0.16 eV too low on average, and nearly 0.4 eV on ZnS, ZnTe and CdTe. The difference between two contacts on one III–V crystal was worse than predicting none, and so was that between two nitrides or other such compounds on Si or Ge. On Ge, counting a later comparison, six of the seven contacts that were calculated under 0.35 eV measure 0.49 to 0.60. The ordered alloys, InAs, GaSb, AlSb, AlP, BP, BAs, BeTe, CdSe, the polar faces of CdS, compound contacts on any of these but Si and Ge, hole barriers, interface energies and the effect of changing the face are unchecked.", "properties": {"electron barrier": {"bar": "missed, with an error in a change of 0.42 eV, against a bar of 0.40 and 1.50 for predicting no change, once two partly finished cases are counted", "least_change_taken_as_resolved": "0.45 eV"}}, "failed": {"a barrier's change between two contacts on one III–V crystal": "an error in a change of 0.22 eV, against a bar of 0.40 and 0.17 for predicting no change", "a barrier's change between two nitrides or other such compounds on Si or Ge": "an error in a change of 0.36 eV, against a bar of 0.40 and 0.26 for predicting no change"}}, "notes": ["every interface is clean and at 0 K; the search lets the outer 3 to 4 Å of each crystal mix, which for a reactive metal can take up most or all of the contact, as that may be only 11 Å thick", "the search is short and can miss the lowest arrangement, and the barriers have no image lowering or band bending", "the k-mesh is shifted to leave out the zone's centre, so states at a band's very edge aren't sampled; a negative barrier means that the Fermi level lies in the band, and its size is rough", "VASP supplied the band edges' small steps from the k-mesh to the true extrema, and the spin–orbit shift", "the two mixed elements' chemical potentials differ as the energies of formation of InP and GaP do, or as nearly as the contact allows", "InGaP₂ is an ordered crystal, which stands for the alloy with equal parts"], "caution": "Some of these results are doubtful; see the notes after them.", "electron_barrier_eV": 0.96, "hole_barrier_eV": 0.78, "hse06_band_gap_eV": 1.73, "interface_energy_J_per_m2": null, "interface_energy_with_no_reservoir_J_per_m2": null, "values_are": "means over the cells", "cells_without_a_result": 0, "barrier_standard_error_eV": 0.07, "barrier_standard_error_is": "from the 0.14 eV by which such a contact's cells usually scatter", "chemical_potentials_against_the_elements_eV": {"In": -0.35, "Ga": -0.64, "P": -0.35, "Pt": -0.58, "Si": -1.16}, "cells": [{"contact_face": "(100)", "contact_strains_percent": [1.5, -4.2], "area_angstrom2": 45.7, "formula": "Ga12In14P26Pt29Si11", "electron_barrier_eV": 0.94, "hole_barrier_eV": 0.79, "interface_energy_J_per_m2": null, "k_mesh": [4, 4, 1], "largest_force_eV_per_angstrom": 0.065, "relaxation_settled": true, "thickest_mixed_layer_angstrom": 1.4, "contact_atoms": 40, "contact_atoms_over_3.6_angstrom_from_the_semiconductors": 25, "structure_from_the_learned_potential": {"lattice_angstrom": [[4.002, 5.714, 0.0], [-4.002, 5.714, 0.0], [-0.01, 4.493, 39.778]], "species": ["Si", "Si", "Pt", "Pt", "Pt", "Pt", "Pt", "Pt", "Pt", "Pt", "In", "In", "P", "P", "P", "P", "Ga", "Ga", "In", "In", "P", "P", "Ga", "P", "Ga", "P", "P", "In", "P", "In", "Ga", "P", "Ga", "P", "P", "In", "P", "In", "Ga", "P", "Ga", "P", "P", "In", "P", "In", "Ga", "P", "Ga", "P", "P", "P", "In", "In", "Ga", "Ga", "P", "P", "P", "P", "In", "Pt", "In", "Pt", "Pt", "Pt", "Pt", "Si", "Pt", "Pt", "Pt", "Si", "Si", "Pt", "Pt", "Pt", "Pt", "Pt", "Si", "Si", "Pt", "Pt", "Pt", "Pt", "Si", "Si", "Pt", "Pt", "Pt", "Pt", "Si", "Si"], "cartesian_positions_angstrom": [[0.028, 10.511, -15.623], [-0.01, 4.798, -15.623], [2.012, 6.208, -15.71], [2.011, 3.382, -15.667], [-1.991, 6.262, -15.619], [-1.992, 3.342, -15.612], [-0.062, 0.57, -13.692], [0.082, 6.284, -13.693], [0.035, 3.389, -13.626], [-0.018, 9.103, -13.623], [-1.99, 7.558, -12.576], [2.012, 7.856, -12.444], [0.864, 4.85, -12.07], [3.156, 4.85, -12.067], [-1.994, 6.875, -10.1], [2.007, 7.174, -9.961], [0.113, 5.728, -9.914], [-0.101, 11.442, -9.913], [-1.996, 8.478, -8.089], [2.005, 8.66, -7.954], [0.06, 4.388, -7.974], [-0.05, 10.102, -7.975], [4.002, 5.714, -6.003], [-2.001, 7.021, -6.003], [0.0, 5.714, -6.003], [2.001, 7.021, -6.003], [0.0, 10.119, -4.002], [2.001, 2.857, -4.002], [0.0, 4.406, -4.002], [-2.001, 2.857, -4.002], [4.002, 5.714, -2.001], [-2.001, 7.021, -2.001], [0.0, 5.714, -2.001], [2.001, 7.021, -2.001], [0.0, 10.119, 0.0], [2.001, 2.857, 0.0], [0.0, 4.406, 0.0], [-2.001, 2.857, 0.0], [4.002, 5.714, 2.001], [-2.001, 7.021, 2.001], [0.0, 5.714, 2.001], [2.001, 7.021, 2.001], [0.0, 10.119, 4.002], [2.001, 2.857, 4.002], [0.0, 4.406, 4.002], [-2.001, 2.857, 4.002], [4.002, 5.714, 6.003], [-2.001, 7.021, 6.003], [0.0, 5.714, 6.003], [2.001, 7.021, 6.003], [0.011, 4.392, 7.969], [-0.017, 10.106, 7.97], [-2.004, 8.55, 8.008], [1.997, 8.536, 8.091], [0.029, 5.709, 9.943], [-0.043, 11.424, 9.944], [-2.007, 6.911, 9.946], [1.994, 7.121, 10.266], [0.088, 9.872, 11.734], [-0.108, 4.157, 11.736], [-2.009, 8.426, 11.934], [1.99, 8.576, 12.158], [2.0, 6.209, 13.582], [0.306, 10.594, 13.91], [-0.309, 4.883, 13.912], [0.081, 2.138, 14.05], [-0.09, 7.85, 14.049], [-2.005, 6.49, 14.162], [1.997, 7.856, 16.067], [1.996, 4.982, 16.079], [-2.005, 7.886, 16.133], [0.004, 9.303, 16.025], [-0.012, 3.589, 16.025], [-2.005, 5.006, 16.149], [-0.001, 7.872, 18.096], [-0.005, 2.159, 18.096], [-0.004, 5.005, 18.107], [-0.002, 10.718, 18.108], [1.999, 6.44, 18.046], [-2.004, 6.437, 18.121], [1.998, 5.019, 20.094], [-2.003, 5.01, 20.131], [-2.003, 7.86, 20.117], [1.999, 7.856, 20.105], [-0.002, 9.293, 20.113], [-0.001, 3.58, 20.113], [-0.009, 7.862, 22.117], [0.005, 2.149, 22.116], [0.02, 5.002, 22.109], [-0.022, 10.716, 22.109], [2.0, 6.436, 22.167], [-2.002, 6.44, 22.171]]}, "structure_relaxed_in_r2scan": {"lattice_angstrom": [[4.002, 5.714, 0.0], [-4.002, 5.714, 0.0], [-0.011, 4.485, 39.789]], "species": ["Si", "Si", "Pt", "Pt", "Pt", "Pt", "Pt", "Pt", "Pt", "Pt", "In", "In", "P", "P", "P", "P", "Ga", "Ga", "In", "In", "P", "P", "Ga", "P", "Ga", "P", "P", "In", "P", "In", "Ga", "P", "Ga", "P", "P", "In", "P", "In", "Ga", "P", "Ga", "P", "P", "In", "P", "In", "Ga", "P", "Ga", "P", "P", "P", "In", "In", "Ga", "Ga", "P", "P", "P", "P", "In", "Pt", "In", "Pt", "Pt", "Pt", "Pt", "Si", "Pt", "Pt", "Pt", "Si", "Si", "Pt", "Pt", "Pt", "Pt", "Pt", "Si", "Si", "Pt", "Pt", "Pt", "Pt", "Si", "Si", "Pt", "Pt", "Pt", "Pt", "Si", "Si"], "cartesian_positions_angstrom": [[0.038, 10.508, -15.634], [-0.023, 4.795, -15.635], [2.008, 6.224, -15.748], [2.008, 3.403, -15.699], [-1.994, 6.278, -15.629], [-1.994, 3.336, -15.638], [-0.089, 0.55, -13.693], [0.102, 6.264, -13.694], [0.029, 3.402, -13.629], [-0.016, 9.116, -13.628], [-1.994, 7.531, -12.619], [2.008, 7.869, -12.443], [0.863, 4.83, -12.031], [3.151, 4.83, -12.031], [-1.996, 6.869, -10.12], [2.006, 7.178, -9.955], [0.111, 5.719, -9.901], [-0.1, 11.433, -9.901], [-1.998, 8.468, -8.098], [2.004, 8.655, -7.947], [0.06, 4.383, -7.961], [-0.053, 10.097, -7.962], [4.002, 5.714, -6.003], [-2.001, 7.021, -6.003], [0.0, 5.714, -6.003], [2.001, 7.021, -6.003], [0.0, 10.119, -4.002], [2.001, 2.857, -4.002], [0.0, 4.406, -4.002], [-2.001, 2.857, -4.002], [4.002, 5.714, -2.001], [-2.001, 7.021, -2.001], [0.0, 5.714, -2.001], [2.001, 7.021, -2.001], [0.0, 10.119, 0.0], [2.001, 2.857, 0.0], [0.0, 4.406, 0.0], [-2.001, 2.857, 0.0], [4.002, 5.714, 2.001], [-2.001, 7.021, 2.001], [0.0, 5.714, 2.001], [2.001, 7.021, 2.001], [0.0, 10.119, 4.002], [2.001, 2.857, 4.002], [0.0, 4.406, 4.002], [-2.001, 2.857, 4.002], [4.002, 5.714, 6.003], [-2.001, 7.021, 6.003], [0.0, 5.714, 6.003], [2.001, 7.021, 6.003], [0.011, 4.392, 7.98], [-0.015, 10.106, 7.98], [-2.003, 8.549, 8.004], [1.999, 8.534, 8.094], [0.037, 5.712, 9.95], [-0.044, 11.425, 9.95], [-2.005, 6.896, 9.929], [1.997, 7.113, 10.26], [0.077, 9.871, 11.747], [-0.088, 4.156, 11.746], [-2.006, 8.429, 11.897], [1.995, 8.583, 12.118], [1.995, 6.242, 13.517], [0.259, 10.629, 13.924], [-0.27, 4.913, 13.922], [0.092, 2.15, 14.049], [-0.101, 7.865, 14.049], [-2.005, 6.489, 14.167], [1.997, 7.848, 16.047], [1.998, 4.995, 16.046], [-2.005, 7.897, 16.134], [0.01, 9.301, 16.01], [-0.018, 3.588, 16.009], [-2.005, 5.001, 16.139], [0.002, 7.88, 18.076], [-0.01, 2.166, 18.076], [0.001, 5.013, 18.084], [-0.008, 10.726, 18.085], [1.998, 6.442, 18.034], [-2.005, 6.448, 18.121], [1.997, 5.023, 20.077], [-2.004, 5.017, 20.115], [-2.005, 7.877, 20.106], [1.997, 7.861, 20.09], [-0.002, 9.295, 20.095], [-0.005, 3.581, 20.095], [-0.002, 7.862, 22.096], [-0.005, 2.148, 22.096], [0.02, 4.996, 22.092], [-0.028, 10.71, 22.092], [1.997, 6.434, 22.171], [-2.005, 6.448, 22.153]]}}, {"contact_face": "(112)", "contact_strains_percent": [2.5, -1.9], "area_angstrom2": 45.7, "formula": "Ga14In14P26Pt28Si12", "electron_barrier_eV": 1.11, "hole_barrier_eV": 0.62, "interface_energy_J_per_m2": null, "rough_electron_barriers_at_the_semiconductors_upper_and_lower_faces_from_the_field_in_its_middle_eV": [1.23, 0.99], "k_mesh": [4, 4, 1], "largest_force_eV_per_angstrom": 0.094, "relaxation_settled": true, "thickest_mixed_layer_angstrom": 0.0, "contact_atoms": 40, "contact_atoms_over_3.6_angstrom_from_the_semiconductors": 27, "structure_from_the_learned_potential": {"lattice_angstrom": [[4.002, 5.714, 0.0], [-4.002, 5.714, 0.0], [-2.031, 0.952, 40.814]], "species": ["Si", "Si", "Pt", "Pt", "Pt", "Pt", "Pt", "Pt", "Pt", "Pt", "In", "In", "P", "P", "P", "P", "Ga", "Ga", "In", "In", "P", "P", "Ga", "P", "Ga", "P", "P", "In", "P", "In", "Ga", "P", "Ga", "P", "P", "In", "P", "In", "Ga", "P", "Ga", "P", "P", "In", "P", "In", "Ga", "P", "Ga", "P", "P", "P", "In", "In", "Ga", "Ga", "P", "P", "P", "P", "In", "In", "Ga", "Ga", "Pt", "Pt", "Pt", "Pt", "Si", "Si", "Pt", "Pt", "Pt", "Pt", "Si", "Si", "Pt", "Pt", "Pt", "Pt", "Si", "Si", "Pt", "Pt", "Pt", "Pt", "Si", "Si", "Pt", "Pt", "Pt", "Pt", "Si", "Si"], "cartesian_positions_angstrom": [[0.029, 4.797, -15.624], [-0.009, 10.511, -15.624], [-1.99, 6.209, -15.71], [-1.99, 3.383, -15.667], [2.012, 6.261, -15.619], [2.01, 3.342, -15.613], [-0.061, 6.283, -13.693], [0.082, 0.57, -13.694], [0.035, 9.103, -13.626], [-0.018, 3.389, -13.623], [2.013, 7.558, -12.575], [-1.989, 7.856, -12.445], [-3.138, 4.851, -12.069], [-0.845, 4.851, -12.067], [2.008, 6.876, -10.1], [-1.994, 7.175, -9.962], [0.114, 11.442, -9.913], [-0.101, 5.728, -9.912], [2.006, 8.479, -8.089], [-1.997, 8.66, -7.954], [-0.05, 4.389, -7.974], [0.059, 10.102, -7.974], [4.002, 5.714, -6.003], [-2.001, 7.021, -6.003], [0.0, 5.714, -6.003], [2.001, 7.021, -6.003], [0.0, 10.119, -4.002], [2.001, 2.857, -4.002], [0.0, 4.406, -4.002], [-2.001, 2.857, -4.002], [4.002, 5.714, -2.001], [-2.001, 7.021, -2.001], [0.0, 5.714, -2.001], [2.001, 7.021, -2.001], [0.0, 10.119, 0.0], [2.001, 2.857, 0.0], [0.0, 4.406, 0.0], [-2.001, 2.857, 0.0], [4.002, 5.714, 2.001], [-2.001, 7.021, 2.001], [0.0, 5.714, 2.001], [2.001, 7.021, 2.001], [0.0, 10.119, 4.002], [2.001, 2.857, 4.002], [0.0, 4.406, 4.002], [-2.001, 2.857, 4.002], [4.002, 5.714, 6.003], [-2.001, 7.021, 6.003], [0.0, 5.714, 6.003], [2.001, 7.021, 6.003], [-0.006, 4.382, 7.955], [-0.006, 10.096, 7.955], [-2.007, 8.543, 8.057], [1.995, 8.543, 8.057], [-0.01, 5.686, 9.93], [-0.01, 11.399, 9.93], [1.992, 6.989, 10.072], [-2.01, 6.989, 10.072], [-0.013, 4.306, 11.82], [-0.013, 10.02, 11.82], [1.987, 8.472, 12.196], [-2.015, 8.472, 12.196], [-0.012, 5.617, 13.778], [-0.012, 11.33, 13.778], [1.985, 7.181, 14.631], [-2.018, 7.181, 14.631], [1.981, 4.32, 15.055], [-2.022, 4.32, 15.055], [-0.016, 8.566, 15.197], [-0.016, 2.852, 15.197], [-0.023, 7.157, 17.128], [-0.023, 1.444, 17.129], [-0.022, 4.318, 17.152], [-0.022, 10.031, 17.152], [1.978, 5.777, 16.991], [-2.024, 5.777, 16.991], [1.979, 4.333, 19.13], [-2.023, 4.333, 19.13], [1.98, 7.174, 19.132], [-2.023, 7.174, 19.133], [-0.021, 8.607, 19.133], [-0.021, 2.891, 19.133], [-0.022, 7.185, 21.141], [-0.022, 1.471, 21.152], [-0.021, 10.032, 21.153], [-0.021, 4.317, 21.145], [1.98, 5.752, 21.144], [-2.023, 5.752, 21.143], [1.969, 4.321, 23.152], [-2.013, 4.321, 23.151], [1.963, 7.174, 23.143], [-2.004, 7.174, 23.143], [-0.021, 8.608, 23.208], [-0.021, 2.899, 23.202]]}, "structure_relaxed_in_r2scan": {"lattice_angstrom": [[4.002, 5.714, 0.0], [-4.002, 5.714, 0.0], [-2.032, 0.938, 40.86]], "species": ["Si", "Si", "Pt", "Pt", "Pt", "Pt", "Pt", "Pt", "Pt", "Pt", "In", "In", "P", "P", "P", "P", "Ga", "Ga", "In", "In", "P", "P", "Ga", "P", "Ga", "P", "P", "In", "P", "In", "Ga", "P", "Ga", "P", "P", "In", "P", "In", "Ga", "P", "Ga", "P", "P", "In", "P", "In", "Ga", "P", "Ga", "P", "P", "P", "In", "In", "Ga", "Ga", "P", "P", "P", "P", "In", "In", "Ga", "Ga", "Pt", "Pt", "Pt", "Pt", "Si", "Si", "Pt", "Pt", "Pt", "Pt", "Si", "Si", "Pt", "Pt", "Pt", "Pt", "Si", "Si", "Pt", "Pt", "Pt", "Pt", "Si", "Si", "Pt", "Pt", "Pt", "Pt", "Si", "Si"], "cartesian_positions_angstrom": [[0.039, 4.797, -15.635], [-0.024, 10.511, -15.636], [-1.994, 6.23, -15.74], [-1.994, 3.408, -15.707], [2.008, 6.28, -15.626], [2.008, 3.339, -15.636], [-0.082, 6.259, -13.688], [0.095, 0.546, -13.688], [0.028, 9.117, -13.63], [-0.014, 3.403, -13.63], [2.008, 7.541, -12.614], [-1.994, 7.864, -12.444], [-3.136, 4.828, -12.028], [-0.854, 4.829, -12.029], [2.006, 6.867, -10.12], [-1.996, 7.179, -9.956], [0.11, 11.431, -9.899], [-0.101, 5.718, -9.899], [2.004, 8.467, -8.095], [-1.998, 8.654, -7.944], [-0.053, 4.382, -7.962], [0.059, 10.096, -7.962], [4.002, 5.714, -6.003], [-2.001, 7.021, -6.003], [0.0, 5.714, -6.003], [2.001, 7.021, -6.003], [0.0, 10.119, -4.002], [2.001, 2.857, -4.002], [0.0, 4.406, -4.002], [-2.001, 2.857, -4.002], [4.002, 5.714, -2.001], [-2.001, 7.021, -2.001], [0.0, 5.714, -2.001], [2.001, 7.021, -2.001], [0.0, 10.119, 0.0], [2.001, 2.857, 0.0], [0.0, 4.406, 0.0], [-2.001, 2.857, 0.0], [4.002, 5.714, 2.001], [-2.001, 7.021, 2.001], [0.0, 5.714, 2.001], [2.001, 7.021, 2.001], [0.0, 10.119, 4.002], [2.001, 2.857, 4.002], [0.0, 4.406, 4.002], [-2.001, 2.857, 4.002], [4.002, 5.714, 6.003], [-2.001, 7.021, 6.003], [0.0, 5.714, 6.003], [2.001, 7.021, 6.003], [-0.005, 4.384, 7.952], [-0.005, 10.098, 7.953], [-2.006, 8.543, 8.046], [1.996, 8.543, 8.046], [-0.008, 5.691, 9.909], [-0.008, 11.404, 9.911], [1.993, 6.994, 10.06], [-2.01, 6.993, 10.06], [-0.011, 4.336, 11.817], [-0.011, 10.047, 11.821], [1.992, 8.492, 12.169], [-2.014, 8.492, 12.169], [-0.012, 5.63, 13.788], [-0.012, 11.349, 13.786], [1.991, 7.196, 14.558], [-2.009, 7.195, 14.557], [1.986, 4.314, 15.101], [-2.022, 4.314, 15.101], [-0.013, 8.508, 15.173], [-0.012, 2.792, 15.174], [-0.021, 7.144, 17.151], [-0.021, 1.43, 17.149], [-0.021, 4.307, 17.138], [-0.021, 10.013, 17.14], [1.982, 5.768, 17.006], [-2.025, 5.768, 17.006], [1.98, 4.337, 19.125], [-2.025, 4.337, 19.125], [1.981, 7.175, 19.172], [-2.027, 7.175, 19.172], [-0.023, 8.597, 19.148], [-0.023, 2.882, 19.143], [-0.023, 7.182, 21.172], [-0.023, 1.477, 21.189], [-0.023, 10.032, 21.166], [-0.023, 4.328, 21.155], [1.981, 5.752, 21.167], [-2.027, 5.752, 21.167], [1.974, 4.32, 23.164], [-2.021, 4.32, 23.164], [1.961, 7.167, 23.179], [-2.008, 7.167, 23.179], [-0.024, 8.598, 23.242], [-0.024, 2.906, 23.219]]}}, {"contact_face": "(001)", "contact_strains_percent": [1.5, -3.4], "area_angstrom2": 91.5, "formula": "Ga24In28P51Pt54Si24", "electron_barrier_eV": 0.92, "hole_barrier_eV": 0.81, "interface_energy_J_per_m2": null, "rough_electron_barriers_at_the_semiconductors_upper_and_lower_faces_from_the_field_in_its_middle_eV": [0.85, 0.99], "k_mesh": [4, 2, 1], "largest_force_eV_per_angstrom": 0.1, "relaxation_settled": true, "thickest_mixed_layer_angstrom": 0.3, "contact_atoms": 78, "contact_atoms_over_3.6_angstrom_from_the_semiconductors": 50, "structure_from_the_learned_potential": {"lattice_angstrom": [[8.004, 0.0, 0.0], [0.0, 11.427, 0.0], [2.231, -3.771, 39.336]], "species": ["Pt", "Pt", "Pt", "Pt", "Pt", "Pt", "Pt", "Pt", "Pt", "Pt", "Pt", "Pt", "Si", "Si", "Si", "Si", "Si", "Si", "Pt", "Pt", "Pt", "Pt", "Pt", "Pt", "Pt", "In", "In", "P", "P", "In", "In", "P", "P", "P", "P", "P", "P", "Ga", "Ga", "Ga", "Ga", "In", "In", "In", "In", "P", "P", "P", "P", "Ga", "P", "Ga", "P", "Ga", "P", "Ga", "P", "P", "In", "P", "In", "P", "In", "P", "In", "Ga", "P", "Ga", "P", "Ga", "P", "Ga", "P", "P", "In", "P", "In", "P", "In", "P", "In", "Ga", "P", "Ga", "P", "Ga", "P", "Ga", "P", "P", "In", "P", "In", "P", "In", "P", "In", "Ga", "P", "Ga", "P", "Ga", "P", "Ga", "P", "P", "P", "P", "P", "In", "In", "In", "In", "Ga", "P", "Ga", "Ga", "Ga", "P", "P", "P", "In", "P", "In", "P", "Pt", "P", "In", "In", "Pt", "Pt", "Pt", "Pt", "Pt", "Pt", "Pt", "Pt", "Pt", "Pt", "Si", "Si", "Si", "Si", "Si", "Si", "Pt", "Pt", "Pt", "Pt", "Pt", "Pt", "Pt", "Pt", "Pt", "Pt", "Pt", "Pt", "Si", "Si", "Si", "Si", "Si", "Si", "Pt", "Pt", "Pt", "Pt", "Pt", "Pt", "Pt", "Pt", "Pt", "Pt", "Pt", "Pt", "Si", "Si", "Si", "Si", "Si", "Si"], "cartesian_positions_angstrom": [[6.009, 1.724, -16.605], [2.004, 1.722, -16.617], [2.007, 5.526, -16.569], [6.007, 5.518, -16.498], [4.002, 11.266, -16.544], [8.011, 11.267, -16.539], [6.007, 9.362, -16.502], [4.01, 3.613, -16.517], [8.003, 3.615, -16.506], [8.01, 7.442, -16.517], [4.002, 7.446, -16.501], [2.006, 9.358, -16.462], [2.006, 3.59, -15.084], [6.01, 3.586, -15.035], [6.008, 7.46, -15.025], [6.012, 11.276, -15.038], [2.008, 11.297, -15.024], [2.005, 7.41, -15.011], [8.003, 0.325, -13.756], [4.021, 0.322, -13.76], [7.954, 7.017, -13.749], [4.063, 7.017, -13.737], [4.04, 3.319, -13.649], [7.979, 3.317, -13.637], [2.006, 5.26, -13.298], [2.012, 1.798, -12.456], [6.01, 1.864, -12.442], [7.902, 5.203, -12.302], [4.109, 5.196, -12.298], [6.008, 8.462, -12.158], [2.009, 8.549, -12.111], [7.989, 10.17, -12.059], [4.032, 10.172, -12.058], [2.009, 7.088, -10.006], [6.008, 1.216, -10.007], [2.007, 1.212, -10.001], [6.01, 7.114, -9.981], [7.997, 5.805, -9.96], [4.023, 5.803, -9.957], [8.005, 11.323, -9.958], [4.009, 11.323, -9.956], [2.005, 2.846, -8.059], [6.008, 2.844, -8.059], [2.004, 8.577, -7.986], [6.007, 8.596, -7.969], [8.007, 4.408, -8.031], [4.007, 4.407, -8.029], [4.001, 10.099, -7.942], [0.008, 10.1, -7.942], [8.004, 0.0, -6.003], [6.003, 7.021, -6.003], [8.004, 5.714, -6.003], [6.003, 1.308, -6.003], [4.002, 0.0, -6.003], [2.001, 7.021, -6.003], [4.002, 5.714, -6.003], [2.001, 1.308, -6.003], [8.004, 10.119, -4.002], [6.003, 8.57, -4.002], [8.004, 4.406, -4.002], [6.003, 2.857, -4.002], [4.002, 10.119, -4.002], [2.001, 8.57, -4.002], [4.002, 4.406, -4.002], [2.001, 2.857, -4.002], [8.004, 0.0, -2.001], [6.003, 7.021, -2.001], [8.004, 5.714, -2.001], [6.003, 1.308, -2.001], [4.002, 0.0, -2.001], [2.001, 7.021, -2.001], [4.002, 5.714, -2.001], [2.001, 1.308, -2.001], [8.004, 10.119, 0.0], [6.003, 8.57, 0.0], [8.004, 4.406, 0.0], [6.003, 2.857, 0.0], [4.002, 10.119, 0.0], [2.001, 8.57, 0.0], [4.002, 4.406, 0.0], [2.001, 2.857, 0.0], [8.004, 0.0, 2.001], [6.003, 7.021, 2.001], [8.004, 5.714, 2.001], [6.003, 1.308, 2.001], [4.002, 0.0, 2.001], [2.001, 7.021, 2.001], [4.002, 5.714, 2.001], [2.001, 1.308, 2.001], [8.004, 10.119, 4.002], [6.003, 8.57, 4.002], [8.004, 4.406, 4.002], [6.003, 2.857, 4.002], [4.002, 10.119, 4.002], [2.001, 8.57, 4.002], [4.002, 4.406, 4.002], [2.001, 2.857, 4.002], [8.004, 0.0, 6.003], [6.003, 7.021, 6.003], [8.004, 5.714, 6.003], [6.003, 1.308, 6.003], [4.002, 0.0, 6.003], [2.001, 7.021, 6.003], [4.002, 5.714, 6.003], [2.001, 1.308, 6.003], [0.008, 4.373, 7.913], [3.989, 4.399, 7.959], [3.978, 10.09, 8.016], [0.015, 10.116, 8.025], [5.986, 2.887, 7.949], [2.014, 2.835, 8.038], [1.994, 8.538, 8.053], [5.998, 8.552, 8.087], [7.957, 5.676, 9.843], [6.011, 1.202, 9.821], [3.931, 11.453, 9.959], [0.15, 11.528, 9.946], [3.929, 5.616, 9.976], [1.961, 6.978, 10.063], [5.956, 6.945, 10.085], [2.078, 1.502, 10.189], [5.466, 2.545, 11.794], [3.684, 4.371, 12.026], [0.198, 4.307, 12.044], [0.198, 10.85, 12.261], [2.206, 2.538, 12.282], [4.008, 10.858, 12.395], [6.169, 7.54, 12.578], [2.19, 7.413, 12.583], [6.14, 10.636, 13.244], [7.738, 1.484, 13.299], [2.043, 11.247, 13.605], [4.103, 8.913, 13.761], [4.202, 5.818, 13.816], [0.268, 9.005, 13.78], [4.36, 1.262, 13.951], [6.208, 3.773, 13.995], [0.141, 6.239, 14.049], [1.012, 3.598, 14.574], [2.36, 1.813, 15.174], [2.248, 5.541, 15.227], [2.207, 9.316, 15.243], [6.323, 1.74, 15.281], [6.225, 9.368, 15.288], [6.169, 5.692, 15.348], [4.22, 9.364, 16.702], [0.238, 9.373, 16.72], [4.215, 5.59, 16.759], [2.236, 11.3, 16.678], [4.256, 1.775, 16.754], [0.255, 1.778, 16.756], [2.224, 7.455, 16.813], [0.231, 5.566, 16.835], [6.246, 11.276, 16.783], [6.236, 7.504, 16.874], [6.234, 3.683, 16.86], [2.261, 3.679, 17.006], [4.218, 7.478, 18.294], [4.264, 3.679, 18.327], [4.224, 11.276, 18.232], [0.253, 7.475, 18.301], [0.218, 3.653, 18.346], [0.246, 11.306, 18.234], [6.238, 7.483, 19.802], [6.237, 3.665, 19.83], [6.24, 11.288, 19.754], [2.237, 7.48, 19.805], [2.24, 3.663, 19.861], [2.235, 11.291, 19.717], [4.24, 5.581, 19.84], [4.242, 1.745, 19.785], [4.235, 9.392, 19.763], [0.235, 5.577, 19.849], [0.235, 1.75, 19.839], [0.237, 9.395, 19.756], [2.233, 9.414, 21.258], [2.248, 5.586, 21.331], [2.234, 1.724, 21.307], [6.243, 9.402, 21.261], [6.23, 5.58, 21.327], [6.247, 1.743, 21.312]]}, "structure_relaxed_in_r2scan": {"lattice_angstrom": [[8.004, 0.0, 0.0], [0.0, 11.427, 0.0], [2.232, -3.762, 39.286]], "species": ["Pt", "Pt", "Pt", "Pt", "Pt", "Pt", "Pt", "Pt", "Pt", "Pt", "Pt", "Pt", "Si", "Si", "Si", "Si", "Si", "Si", "Pt", "Pt", "Pt", "Pt", "Pt", "Pt", "Pt", "In", "In", "P", "P", "In", "In", "P", "P", "P", "P", "P", "P", "Ga", "Ga", "Ga", "Ga", "In", "In", "In", "In", "P", "P", "P", "P", "Ga", "P", "Ga", "P", "Ga", "P", "Ga", "P", "P", "In", "P", "In", "P", "In", "P", "In", "Ga", "P", "Ga", "P", "Ga", "P", "Ga", "P", "P", "In", "P", "In", "P", "In", "P", "In", "Ga", "P", "Ga", "P", "Ga", "P", "Ga", "P", "P", "In", "P", "In", "P", "In", "P", "In", "Ga", "P", "Ga", "P", "Ga", "P", "Ga", "P", "P", "P", "P", "P", "In", "In", "In", "In", "Ga", "P", "Ga", "Ga", "Ga", "P", "P", "P", "In", "P", "In", "P", "Pt", "P", "In", "In", "Pt", "Pt", "Pt", "Pt", "Pt", "Pt", "Pt", "Pt", "Pt", "Pt", "Si", "Si", "Si", "Si", "Si", "Si", "Pt", "Pt", "Pt", "Pt", "Pt", "Pt", "Pt", "Pt", "Pt", "Pt", "Pt", "Pt", "Si", "Si", "Si", "Si", "Si", "Si", "Pt", "Pt", "Pt", "Pt", "Pt", "Pt", "Pt", "Pt", "Pt", "Pt", "Pt", "Pt", "Si", "Si", "Si", "Si", "Si", "Si"], "cartesian_positions_angstrom": [[6.006, 1.713, -16.559], [2.007, 1.696, -16.562], [2.005, 5.508, -16.534], [6.009, 5.498, -16.49], [4.007, 11.254, -16.521], [8.009, 11.259, -16.51], [6.007, 9.35, -16.44], [4.006, 3.595, -16.537], [8.009, 3.593, -16.536], [8.015, 7.431, -16.497], [4.001, 7.431, -16.481], [2.008, 9.347, -16.421], [2.004, 3.553, -15.054], [6.011, 3.589, -15.008], [6.003, 7.412, -14.993], [6.012, 11.27, -14.987], [2.003, 11.268, -14.969], [2.01, 7.38, -14.98], [8.005, 0.311, -13.733], [4.014, 0.302, -13.744], [7.958, 7.045, -13.729], [4.06, 7.042, -13.703], [4.036, 3.338, -13.667], [7.98, 3.332, -13.656], [2.012, 5.277, -13.373], [2.012, 1.801, -12.483], [6.004, 1.869, -12.481], [7.912, 5.205, -12.335], [4.111, 5.19, -12.314], [6.007, 8.447, -12.175], [2.012, 8.541, -12.107], [7.987, 10.143, -12.062], [4.032, 10.154, -12.054], [2.002, 7.08, -10.0], [6.007, 1.24, -10.024], [2.004, 1.233, -10.012], [6.001, 7.104, -9.989], [7.991, 5.802, -9.972], [4.011, 5.792, -9.965], [8.004, 11.339, -9.968], [4.01, 11.344, -9.963], [2.001, 2.85, -8.054], [6.006, 2.848, -8.057], [2.002, 8.575, -7.983], [6.006, 8.589, -7.974], [8.005, 4.408, -8.034], [4.003, 4.404, -8.028], [4.001, 10.098, -7.952], [0.005, 10.1, -7.954], [8.004, 0.0, -6.003], [6.003, 7.021, -6.003], [8.004, 5.714, -6.003], [6.003, 1.308, -6.003], [4.002, 0.0, -6.003], [2.001, 7.021, -6.003], [4.002, 5.714, -6.003], [2.001, 1.308, -6.003], [8.004, 10.119, -4.002], [6.003, 8.57, -4.002], [8.004, 4.406, -4.002], [6.003, 2.857, -4.002], [4.002, 10.119, -4.002], [2.001, 8.57, -4.002], [4.002, 4.406, -4.002], [2.001, 2.857, -4.002], [8.004, 0.0, -2.001], [6.003, 7.021, -2.001], [8.004, 5.714, -2.001], [6.003, 1.308, -2.001], [4.002, 0.0, -2.001], [2.001, 7.021, -2.001], [4.002, 5.714, -2.001], [2.001, 1.308, -2.001], [8.004, 10.119, 0.0], [6.003, 8.57, 0.0], [8.004, 4.406, 0.0], [6.003, 2.857, 0.0], [4.002, 10.119, 0.0], [2.001, 8.57, 0.0], [4.002, 4.406, 0.0], [2.001, 2.857, 0.0], [8.004, 0.0, 2.001], [6.003, 7.021, 2.001], [8.004, 5.714, 2.001], [6.003, 1.308, 2.001], [4.002, 0.0, 2.001], [2.001, 7.021, 2.001], [4.002, 5.714, 2.001], [2.001, 1.308, 2.001], [8.004, 10.119, 4.002], [6.003, 8.57, 4.002], [8.004, 4.406, 4.002], [6.003, 2.857, 4.002], [4.002, 10.119, 4.002], [2.001, 8.57, 4.002], [4.002, 4.406, 4.002], [2.001, 2.857, 4.002], [8.004, 0.0, 6.003], [6.003, 7.021, 6.003], [8.004, 5.714, 6.003], [6.003, 1.308, 6.003], [4.002, 0.0, 6.003], [2.001, 7.021, 6.003], [4.002, 5.714, 6.003], [2.001, 1.308, 6.003], [0.015, 4.383, 7.929], [3.995, 4.396, 7.958], [3.981, 10.097, 8.016], [0.019, 10.121, 8.029], [6.0, 2.892, 7.942], [2.016, 2.837, 8.035], [1.997, 8.543, 8.051], [6.003, 8.557, 8.085], [7.961, 5.687, 9.88], [6.022, 1.2, 9.821], [3.94, 11.461, 9.955], [0.16, 11.518, 9.962], [3.94, 5.654, 9.953], [1.97, 7.003, 10.072], [5.96, 6.978, 10.097], [2.076, 1.505, 10.194], [5.493, 2.585, 11.77], [3.672, 4.371, 11.976], [0.185, 4.276, 12.059], [0.198, 10.856, 12.301], [2.208, 2.545, 12.294], [4.023, 10.889, 12.411], [6.147, 7.533, 12.614], [2.208, 7.397, 12.618], [6.145, 10.666, 13.307], [7.781, 1.493, 13.294], [2.066, 11.215, 13.674], [4.086, 8.954, 13.766], [4.208, 5.767, 13.796], [0.288, 9.031, 13.831], [4.349, 1.314, 13.905], [6.21, 3.74, 14.026], [0.13, 6.254, 14.009], [0.997, 3.603, 14.622], [2.348, 1.8, 15.176], [2.234, 5.571, 15.176], [2.214, 9.295, 15.268], [6.326, 1.7, 15.268], [6.221, 9.342, 15.298], [6.17, 5.705, 15.316], [4.213, 9.36, 16.722], [0.243, 9.355, 16.746], [4.21, 5.579, 16.742], [2.226, 11.292, 16.681], [4.258, 1.752, 16.734], [0.246, 1.768, 16.766], [2.222, 7.436, 16.801], [0.227, 5.555, 16.8], [6.247, 11.258, 16.774], [6.23, 7.495, 16.859], [6.23, 3.671, 16.848], [2.258, 3.669, 17.017], [4.214, 7.454, 18.291], [4.269, 3.665, 18.311], [4.217, 11.277, 18.224], [0.246, 7.437, 18.3], [0.214, 3.656, 18.332], [0.244, 11.297, 18.237], [6.238, 7.46, 19.787], [6.236, 3.664, 19.807], [6.241, 11.28, 19.756], [2.236, 7.458, 19.791], [2.245, 3.665, 19.852], [2.235, 11.278, 19.723], [4.238, 5.568, 19.83], [4.241, 1.74, 19.772], [4.238, 9.378, 19.752], [0.234, 5.56, 19.848], [0.238, 1.748, 19.818], [0.235, 9.376, 19.741], [2.234, 9.377, 21.236], [2.242, 5.58, 21.331], [2.234, 1.741, 21.29], [6.241, 9.373, 21.239], [6.234, 5.568, 21.322], [6.245, 1.755, 21.291]]}}, {"contact_face": "(100)", "contact_strains_percent": [2.4, -5.0], "area_angstrom2": 68.6, "formula": "Ga21In22P42Pt41Si17", "electron_barrier_eV": 0.85, "hole_barrier_eV": 0.89, "interface_energy_J_per_m2": null, "rough_electron_barriers_at_the_semiconductors_upper_and_lower_faces_from_the_field_in_its_middle_eV": [0.97, 0.72], "k_mesh": [4, 4, 1], "largest_force_eV_per_angstrom": 0.058, "relaxation_settled": true, "thickest_mixed_layer_angstrom": 0.1, "contact_atoms": 58, "contact_atoms_over_3.6_angstrom_from_the_semiconductors": 36, "structure_from_the_learned_potential": {"lattice_angstrom": [[-4.002, 5.714, 0.0], [-8.004, -5.714, 0.0], [2.81, 3.9, 41.604]], "species": ["Si", "Si", "Pt", "Si", "Pt", "Pt", "Pt", "Pt", "Pt", "Si", "Pt", "Ga", "Pt", "Pt", "Pt", "Pt", "Pt", "P", "In", "P", "P", "Ga", "Ga", "In", "In", "P", "P", "In", "P", "P", "P", "P", "Ga", "Ga", "Ga", "In", "In", "In", "P", "P", "P", "Ga", "P", "Ga", "P", "Ga", "P", "P", "In", "P", "In", "P", "In", "Ga", "P", "Ga", "P", "Ga", "P", "P", "In", "P", "In", "P", "In", "Ga", "P", "Ga", "P", "Ga", "P", "P", "In", "P", "In", "P", "In", "Ga", "P", "Ga", "P", "Ga", "P", "P", "P", "P", "In", "In", "In", "Ga", "Ga", "Ga", "P", "P", "P", "P", "P", "P", "In", "In", "In", "Pt", "Pt", "Pt", "Pt", "Pt", "Si", "Si", "Pt", "Pt", "Pt", "Pt", "Pt", "Pt", "Si", "Si", "Pt", "Pt", "Pt", "Pt", "Pt", "Pt", "Si", "Si", "Si", "Pt", "Pt", "Pt", "Pt", "Pt", "Pt", "Si", "Si", "Si", "Pt", "Pt", "Pt", "Pt", "Pt", "Pt", "Si", "Si", "Si"], "cartesian_positions_angstrom": [[-6.889, 0.828, -17.85], [-8.174, -3.049, -17.836], [-6.188, -1.534, -17.942], [-5.46, 4.576, -17.799], [-2.171, 1.253, -17.912], [-8.838, -0.68, -17.945], [-11.532, 0.302, -17.922], [-4.843, 2.181, -17.889], [-7.495, 3.2, -17.902], [-4.748, -1.927, -15.963], [-2.871, -0.512, -15.877], [-10.238, -0.267, -15.89], [-9.481, -2.656, -15.852], [-6.716, -3.22, -15.828], [-5.644, 0.321, -15.824], [-4.233, 3.918, -15.771], [-8.22, 1.401, -15.77], [-5.292, 2.236, -14.493], [-7.681, -0.984, -14.463], [-1.794, 1.249, -14.385], [-9.978, 1.296, -13.934], [-3.978, 5.539, -13.837], [-3.975, 0.366, -13.75], [-2.007, 2.732, -12.137], [-6.043, 2.943, -12.14], [-4.041, -1.201, -11.983], [-8.012, -1.404, -11.971], [-5.971, -2.864, -11.894], [-3.955, 4.354, -11.839], [-6.027, 1.338, -10.121], [-1.985, 1.282, -10.034], [-9.969, 1.268, -9.947], [-7.982, -0.023, -10.007], [-4.01, 0.03, -9.965], [-3.982, 5.7, -9.914], [-6.018, 2.838, -8.041], [-1.989, 2.845, -8.026], [-5.987, -2.849, -7.981], [-7.99, -1.315, -8.005], [-4.001, -1.292, -7.997], [-4.003, 4.376, -7.964], [-8.004, 0.0, -6.003], [-2.001, 1.308, -6.003], [-4.002, 0.0, -6.003], [-10.005, 1.308, -6.003], [0.0, 0.0, -6.003], [-6.003, 1.308, -6.003], [-8.004, -1.308, -4.002], [-10.005, -2.857, -4.002], [-4.002, -1.308, -4.002], [-6.003, -2.857, -4.002], [-4.002, 4.406, -4.002], [-6.003, 2.857, -4.002], [-8.004, 0.0, -2.001], [-2.001, 1.308, -2.001], [-4.002, 0.0, -2.001], [-10.005, 1.308, -2.001], [0.0, 0.0, -2.001], [-6.003, 1.308, -2.001], [-8.004, -1.308, 0.0], [-10.005, -2.857, 0.0], [-4.002, -1.308, 0.0], [-6.003, -2.857, 0.0], [-4.002, 4.406, 0.0], [-6.003, 2.857, 0.0], [-8.004, 0.0, 2.001], [-2.001, 1.308, 2.001], [-4.002, 0.0, 2.001], [-10.005, 1.308, 2.001], [0.0, 0.0, 2.001], [-6.003, 1.308, 2.001], [-8.004, -1.308, 4.002], [-10.005, -2.857, 4.002], [-4.002, -1.308, 4.002], [-6.003, -2.857, 4.002], [-4.002, 4.406, 4.002], [-6.003, 2.857, 4.002], [-8.004, 0.0, 6.003], [-2.001, 1.308, 6.003], [-4.002, 0.0, 6.003], [-10.005, 1.308, 6.003], [0.0, 0.0, 6.003], [-6.003, 1.308, 6.003], [-4.025, 4.352, 7.902], [-3.962, -1.354, 7.974], [-8.03, -1.29, 8.012], [-6.019, -2.811, 7.996], [-2.007, 2.848, 8.044], [-5.992, 2.777, 8.072], [-4.065, 5.671, 9.83], [-3.89, -0.045, 9.925], [-8.078, 0.037, 9.983], [-10.101, 1.315, 9.954], [-5.968, 1.172, 10.072], [-1.97, 1.36, 10.091], [-3.988, 4.186, 11.658], [-3.55, -1.014, 12.116], [-8.475, -0.807, 12.23], [-6.218, -3.524, 12.324], [-5.538, 2.077, 12.43], [-2.014, 1.874, 12.689], [-5.46, 4.864, 13.322], [-10.612, -0.705, 13.265], [-7.882, 2.88, 13.497], [-8.086, -2.448, 13.794], [-3.978, 0.44, 13.823], [-8.328, 0.644, 13.924], [-3.992, 4.681, 15.413], [-8.697, -4.411, 15.614], [-10.002, 0.446, 15.679], [-3.372, 2.361, 15.652], [-6.074, 3.274, 15.622], [-7.342, -0.535, 15.718], [-4.752, -1.494, 15.735], [-5.402, 0.926, 15.653], [-6.684, -2.945, 15.67], [-6.702, 1.368, 17.696], [-1.346, -0.547, 17.626], [-8.045, -2.472, 17.692], [-10.716, -1.512, 17.645], [-5.368, -3.422, 17.714], [-4.029, 0.404, 17.698], [-2.03, 1.822, 17.582], [-8.715, -0.092, 17.678], [-3.354, -1.966, 17.628], [-3.367, 2.299, 19.666], [-10.043, 0.378, 19.691], [-4.702, -1.516, 19.699], [-7.374, -0.567, 19.701], [-6.034, 3.272, 19.67], [-8.717, -4.378, 19.672], [-6.71, -2.946, 19.698], [-5.364, 0.872, 19.686], [-4.036, 4.681, 19.652], [-8.027, -2.477, 21.702], [-6.704, 1.344, 21.672], [-1.369, -0.545, 21.697], [-4.04, 0.402, 21.705], [-10.714, -1.508, 21.674], [-5.372, -3.44, 21.7], [-3.369, -1.988, 21.7], [-2.037, 1.837, 21.683], [-8.705, -0.097, 21.748]]}, "structure_relaxed_in_r2scan": {"lattice_angstrom": [[-4.002, 5.714, 0.0], [-8.004, -5.714, 0.0], [2.822, 3.941, 41.614]], "species": ["Si", "Si", "Pt", "Si", "Pt", "Pt", "Pt", "Pt", "Pt", "Si", "Pt", "Ga", "Pt", "Pt", "Pt", "Pt", "Pt", "P", "In", "P", "P", "Ga", "Ga", "In", "In", "P", "P", "In", "P", "P", "P", "P", "Ga", "Ga", "Ga", "In", "In", "In", "P", "P", "P", "Ga", "P", "Ga", "P", "Ga", "P", "P", "In", "P", "In", "P", "In", "Ga", "P", "Ga", "P", "Ga", "P", "P", "In", "P", "In", "P", "In", "Ga", "P", "Ga", "P", "Ga", "P", "P", "In", "P", "In", "P", "In", "Ga", "P", "Ga", "P", "Ga", "P", "P", "P", "P", "In", "In", "In", "Ga", "Ga", "Ga", "P", "P", "P", "P", "P", "P", "In", "In", "In", "Pt", "Pt", "Pt", "Pt", "Pt", "Si", "Si", "Pt", "Pt", "Pt", "Pt", "Pt", "Pt", "Si", "Si", "Pt", "Pt", "Pt", "Pt", "Pt", "Pt", "Si", "Si", "Si", "Pt", "Pt", "Pt", "Pt", "Pt", "Pt", "Si", "Si", "Si", "Pt", "Pt", "Pt", "Pt", "Pt", "Pt", "Si", "Si", "Si"], "cartesian_positions_angstrom": [[-6.915, 0.83, -17.837], [-8.168, -3.078, -17.823], [-6.182, -1.531, -17.954], [-5.464, 4.558, -17.797], [-2.186, 1.243, -17.903], [-8.853, -0.702, -17.937], [-11.546, 0.272, -17.906], [-4.835, 2.157, -17.882], [-7.49, 3.208, -17.9], [-4.73, -1.898, -15.94], [-2.845, -0.507, -15.869], [-10.247, -0.287, -15.87], [-9.488, -2.664, -15.863], [-6.726, -3.171, -15.81], [-5.654, 0.344, -15.841], [-4.24, 3.893, -15.795], [-8.264, 1.405, -15.81], [-5.238, 2.209, -14.46], [-7.665, -0.96, -14.472], [-1.76, 1.267, -14.36], [-10.0, 1.31, -13.946], [-3.977, 5.526, -13.853], [-3.944, 0.375, -13.744], [-2.001, 2.721, -12.128], [-6.062, 2.944, -12.149], [-4.047, -1.194, -11.986], [-8.02, -1.394, -11.965], [-5.979, -2.86, -11.907], [-3.959, 4.337, -11.849], [-6.028, 1.343, -10.123], [-1.982, 1.276, -10.03], [-9.974, 1.274, -9.958], [-7.983, -0.021, -10.008], [-4.013, 0.029, -9.965], [-3.979, 5.69, -9.927], [-6.018, 2.836, -8.047], [-1.986, 2.843, -8.028], [-5.993, -2.855, -7.988], [-7.993, -1.31, -8.004], [-4.006, -1.295, -7.996], [-4.002, 4.377, -7.965], [-8.004, 0.0, -6.003], [-2.001, 1.308, -6.003], [-4.002, 0.0, -6.003], [-10.005, 1.308, -6.003], [0.0, 0.0, -6.003], [-6.003, 1.308, -6.003], [-8.004, -1.308, -4.002], [-10.005, -2.857, -4.002], [-4.002, -1.308, -4.002], [-6.003, -2.857, -4.002], [-4.002, 4.406, -4.002], [-6.003, 2.857, -4.002], [-8.004, 0.0, -2.001], [-2.001, 1.308, -2.001], [-4.002, 0.0, -2.001], [-10.005, 1.308, -2.001], [0.0, 0.0, -2.001], [-6.003, 1.308, -2.001], [-8.004, -1.308, 0.0], [-10.005, -2.857, 0.0], [-4.002, -1.308, 0.0], [-6.003, -2.857, 0.0], [-4.002, 4.406, 0.0], [-6.003, 2.857, 0.0], [-8.004, 0.0, 2.001], [-2.001, 1.308, 2.001], [-4.002, 0.0, 2.001], [-10.005, 1.308, 2.001], [0.0, 0.0, 2.001], [-6.003, 1.308, 2.001], [-8.004, -1.308, 4.002], [-10.005, -2.857, 4.002], [-4.002, -1.308, 4.002], [-6.003, -2.857, 4.002], [-4.002, 4.406, 4.002], [-6.003, 2.857, 4.002], [-8.004, 0.0, 6.003], [-2.001, 1.308, 6.003], [-4.002, 0.0, 6.003], [-10.005, 1.308, 6.003], [0.0, 0.0, 6.003], [-6.003, 1.308, 6.003], [-4.026, 4.351, 7.899], [-3.968, -1.352, 7.973], [-8.034, -1.292, 8.004], [-6.022, -2.816, 7.997], [-2.003, 2.849, 8.036], [-5.996, 2.779, 8.071], [-4.069, 5.684, 9.82], [-3.897, -0.023, 9.917], [-8.088, 0.029, 9.983], [-10.104, 1.318, 9.962], [-5.987, 1.175, 10.064], [-1.972, 1.366, 10.08], [-3.995, 4.163, 11.625], [-3.585, -1.018, 12.104], [-8.481, -0.798, 12.252], [-6.232, -3.557, 12.362], [-5.53, 2.045, 12.425], [-1.975, 1.803, 12.705], [-5.467, 4.797, 13.297], [-10.645, -0.742, 13.277], [-7.883, 2.864, 13.467], [-8.111, -2.455, 13.815], [-3.975, 0.429, 13.831], [-8.275, 0.643, 13.933], [-4.03, 4.684, 15.388], [-8.718, -4.412, 15.628], [-10.003, 0.457, 15.667], [-3.341, 2.382, 15.624], [-6.08, 3.245, 15.611], [-7.322, -0.544, 15.733], [-4.735, -1.503, 15.731], [-5.401, 0.938, 15.653], [-6.683, -2.955, 15.673], [-6.683, 1.373, 17.719], [-1.342, -0.554, 17.627], [-8.04, -2.465, 17.712], [-10.72, -1.505, 17.645], [-5.369, -3.417, 17.736], [-4.019, 0.407, 17.7], [-2.032, 1.828, 17.587], [-8.709, -0.085, 17.68], [-3.351, -1.97, 17.628], [-3.355, 2.306, 19.686], [-10.041, 0.386, 19.699], [-4.69, -1.502, 19.719], [-7.371, -0.549, 19.716], [-6.029, 3.282, 19.692], [-8.716, -4.375, 19.69], [-6.711, -2.935, 19.711], [-5.353, 0.878, 19.698], [-4.033, 4.687, 19.658], [-8.014, -2.445, 21.716], [-6.684, 1.358, 21.694], [-1.361, -0.525, 21.718], [-4.03, 0.41, 21.732], [-10.714, -1.483, 21.685], [-5.373, -3.438, 21.714], [-3.368, -1.981, 21.726], [-2.023, 1.858, 21.7], [-8.7, -0.082, 21.752]]}}], "notes_on_the_results": {"why_null": "Values of interface_energy_J_per_m2 and interface_energy_with_no_reservoir_J_per_m2 that aren't known to be sound are left out.", "notes": ["the search could add or remove atoms at the chemical potentials given, as if from a reservoir", "the learned potential has this contact's own cell up to 4% from r²SCAN's, so its choice of cells, and the strain energy that the interface energy rests on, are less sure"]}, "run_times": ["structure search with the learned potential PET-MAD, 8 runs (92 to 184 atoms): 292 to 788 s each on 16 vCPUs (AMD EPYC, Intel Xeon).", "r²SCAN relaxation in our DFT code, 4 runs (92 to 181 atoms): 58 to 275 s each on 16 vCPUs (Intel Xeon).", "r²SCAN single point in our DFT code (92 atoms): 445 s on 16 vCPUs (Intel Xeon).", "r²SCAN single point in our DFT code, 3 runs (94 to 181 atoms): 116 to 266 s each on 16 vCPUs (Intel Xeon)."]}